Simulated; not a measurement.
{"formula": "LiNb3O8", "space_group": "P2_1/c", "property": "shifts of the vibrations at Γ with pressure", "method": {"name": "harmonic modes at Γ, from force constants by perturbation theory in r²SCAN, in cells with 2% less and more volume, with the shape and atoms relaxed", "program": "The DFT code, with our own scripts for the modes and their slopes", "known_error": "In our tests on 14 insulators without moments, half of 62 measured slopes, all under 10 cm⁻¹ per GPa, were met within 0.4, and nine in ten within 1.1."}, "notes": ["A Grüneisen parameter is −d ln ν/d ln V, and a slope is that times the frequency over the bulk modulus, both at zero pressure and 0 K.", "In our tests, two codes' Grüneisen parameters differed by up to 0.15 for lines above 170 cm⁻¹, and mostly by up to 0.4 for those from 90 to 150, and none under 90 was compared. For a line near 90 cm⁻¹ that pressure softens fast, they were −5.9 and −4.4.", "Polar modes are taken at their transverse frequencies.", "The cell's angles change too, so the axes' changes needn't add up to the volume's.", "The remaining notes are on the crystal's structure and ground state.", "In a wide-gap oxide of Ti, V, Nb, Ta, Mo or W, the gap in r²SCAN is typically 0 to 15% below the measured edge of absorption, by our tests."], "values": {"highest_mode_slope_cm-1_per_GPa": 2.7, "highest_mode_gruneisen_parameter": 0.31, "least_gruneisen_parameter_of_modes_from_50_cm-1": -0.39, "modes": [{"frequency_cm-1": 61, "symmetry": "Bg", "allowed_in": "Raman", "gruneisen_parameter": 0.2, "slope_cm-1_per_GPa": 0.1, "kinetic_energy_and_motion": "Nb 79%, O 20%"}, {"frequency_cm-1": 63, "symmetry": "Ag", "allowed_in": "Raman", "gruneisen_parameter": 1.1, "slope_cm-1_per_GPa": 0.7, "kinetic_energy_and_motion": "Nb 75%, O 25%"}, {"frequency_cm-1": 74, "symmetry": "Au", "allowed_in": "infrared", "gruneisen_parameter": 0.6, "slope_cm-1_per_GPa": 0.4, "kinetic_energy_and_motion": "Nb 74%, O 23%"}, {"frequency_cm-1": 80, "symmetry": "Bu", "allowed_in": "infrared", "gruneisen_parameter": 1.0, "slope_cm-1_per_GPa": 0.8, "kinetic_energy_and_motion": "Nb 87%"}, {"frequency_cm-1": 82, "symmetry": "Bg", "allowed_in": "Raman", "gruneisen_parameter": 0.2, "slope_cm-1_per_GPa": 0.2, "kinetic_energy_and_motion": "Nb 86%"}, {"frequency_cm-1": 97, "symmetry": "Ag", "allowed_in": "Raman", "gruneisen_parameter": 0.1, "slope_cm-1_per_GPa": 0.1, "kinetic_energy_and_motion": "Nb 83%"}, {"frequency_cm-1": 115, "symmetry": "Bg", "allowed_in": "Raman", "gruneisen_parameter": 1.9, "slope_cm-1_per_GPa": 2.0, "kinetic_energy_and_motion": "Nb 73%, O 26%"}, {"frequency_cm-1": 127, "symmetry": "Bg", "allowed_in": "Raman", "gruneisen_parameter": 1.2, "slope_cm-1_per_GPa": 1.5, "kinetic_energy_and_motion": "Nb 69%, O 31%"}, {"frequency_cm-1": 129, "symmetry": "Bu", "allowed_in": "infrared", "gruneisen_parameter": 0.4, "slope_cm-1_per_GPa": 0.5, "kinetic_energy_and_motion": "Nb 68%, O 31%"}, {"frequency_cm-1": 133, "symmetry": "Au", "allowed_in": "infrared", "gruneisen_parameter": 1.5, "slope_cm-1_per_GPa": 1.9, "kinetic_energy_and_motion": "Nb 77%, O 21%"}, {"frequency_cm-1": 138, "symmetry": "Ag", "allowed_in": "Raman", "gruneisen_parameter": 0.7, "slope_cm-1_per_GPa": 0.9, "kinetic_energy_and_motion": "Nb 78%, O 20%"}, {"frequency_cm-1": 144, "symmetry": "Bg", "allowed_in": "Raman", "gruneisen_parameter": 0.9, "slope_cm-1_per_GPa": 1.2, "kinetic_energy_and_motion": "Nb 70%, O 22%"}, {"frequency_cm-1": 149, "symmetry": "Ag", "allowed_in": "Raman", "gruneisen_parameter": 0.5, "slope_cm-1_per_GPa": 0.7, "kinetic_energy_and_motion": "Nb 70%, O 27%"}, {"frequency_cm-1": 155, "symmetry": "Au", "allowed_in": "infrared", "gruneisen_parameter": 0.1, "slope_cm-1_per_GPa": 0.1, "kinetic_energy_and_motion": "Nb 67%, O 33%"}, {"frequency_cm-1": 156, "symmetry": "Ag", "allowed_in": "Raman", "gruneisen_parameter": 0.4, "slope_cm-1_per_GPa": 0.6, "kinetic_energy_and_motion": "Nb 69%, O 28%"}, {"frequency_cm-1": 162, "symmetry": "Ag", "allowed_in": "Raman", "gruneisen_parameter": 2.3, "slope_cm-1_per_GPa": 3.5, "kinetic_energy_and_motion": "O 41%, Nb 41%, Li 18%"}, {"frequency_cm-1": 171, "symmetry": "Bu", "allowed_in": "infrared", "gruneisen_parameter": 1.39, "slope_cm-1_per_GPa": 2.2, "kinetic_energy_and_motion": "Nb 64%, O 32%"}, {"frequency_cm-1": 172, "symmetry": "Bg", "allowed_in": "Raman", "gruneisen_parameter": 1.81, "slope_cm-1_per_GPa": 3.0, "kinetic_energy_and_motion": "Nb 45%, O 36%, Li 19%"}, {"frequency_cm-1": 173, "symmetry": "Au", "allowed_in": "infrared", "gruneisen_parameter": 1.02, "slope_cm-1_per_GPa": 1.7, "kinetic_energy_and_motion": "Nb 60%, O 36%"}, {"frequency_cm-1": 175, "symmetry": "Bu", "allowed_in": "infrared", "gruneisen_parameter": 1.51, "slope_cm-1_per_GPa": 2.5, "kinetic_energy_and_motion": "O 62%, Nb 34%"}, {"frequency_cm-1": 183, "symmetry": "Au", "allowed_in": "infrared", "gruneisen_parameter": 1.31, "slope_cm-1_per_GPa": 2.3, "kinetic_energy_and_motion": "Nb 47%, O 44%"}, {"frequency_cm-1": 185, "symmetry": "Ag", "allowed_in": "Raman", "gruneisen_parameter": 2.04, "slope_cm-1_per_GPa": 3.6, "kinetic_energy_and_motion": "Nb 47%, O 38%"}, {"frequency_cm-1": 189, "symmetry": "Bg", "allowed_in": "Raman", "gruneisen_parameter": 0.68, "slope_cm-1_per_GPa": 1.2, "kinetic_energy_and_motion": "O 83%, Nb 16%"}, {"frequency_cm-1": 195, "symmetry": "Bu", "allowed_in": "infrared", "gruneisen_parameter": 1.5, "slope_cm-1_per_GPa": 2.8, "kinetic_energy_and_motion": "Nb 49%, O 37%"}, {"frequency_cm-1": 197, "symmetry": "Bg", "allowed_in": "Raman", "gruneisen_parameter": 0.73, "slope_cm-1_per_GPa": 1.4, "kinetic_energy_and_motion": "O 57%, Nb 38%"}, {"frequency_cm-1": 199, "symmetry": "Bu", "allowed_in": "infrared", "gruneisen_parameter": -0.39, "slope_cm-1_per_GPa": -0.7, "kinetic_energy_and_motion": "Nb 62%, O 38%"}, {"frequency_cm-1": 203, "symmetry": "Au", "allowed_in": "infrared", "gruneisen_parameter": 2.94, "slope_cm-1_per_GPa": 5.7, "kinetic_energy_and_motion": "Li 47%, Nb 44%"}, {"frequency_cm-1": 203, "symmetry": "Ag", "allowed_in": "Raman", "gruneisen_parameter": 2.3, "slope_cm-1_per_GPa": 4.4, "kinetic_energy_and_motion": "Nb 38%, O 37%, Li 24%"}, {"frequency_cm-1": 204, "symmetry": "Bg", "allowed_in": "Raman", "gruneisen_parameter": 0.98, "slope_cm-1_per_GPa": 1.9, "kinetic_energy_and_motion": "Nb 57%, O 36%"}, {"frequency_cm-1": 206, "symmetry": "Au", "allowed_in": "infrared", "gruneisen_parameter": 0.67, "slope_cm-1_per_GPa": 1.3, "kinetic_energy_and_motion": "O 48%, Nb 47%"}, {"frequency_cm-1": 208, "symmetry": "Bg", "allowed_in": "Raman", "gruneisen_parameter": 4.65, "slope_cm-1_per_GPa": 9.2, "kinetic_energy_and_motion": "Li 46%, O 31%, Nb 23%"}, {"frequency_cm-1": 209, "symmetry": "Au", "allowed_in": "infrared", "gruneisen_parameter": 0.25, "slope_cm-1_per_GPa": 0.5, "kinetic_energy_and_motion": "Nb 50%, O 49%"}, {"frequency_cm-1": 210, "symmetry": "Bu", "allowed_in": "infrared", "gruneisen_parameter": 2.27, "slope_cm-1_per_GPa": 4.5, "kinetic_energy_and_motion": "O 43%, Nb 30%, Li 26%"}, {"frequency_cm-1": 211, "symmetry": "Bu", "allowed_in": "infrared", "gruneisen_parameter": 3.92, "slope_cm-1_per_GPa": 7.9, "kinetic_energy_and_motion": "O 48%, Li 43%"}, {"frequency_cm-1": 219, "symmetry": "Ag", "allowed_in": "Raman", "gruneisen_parameter": 1.58, "slope_cm-1_per_GPa": 3.3, "kinetic_energy_and_motion": "O 56%, Nb 30%"}, {"frequency_cm-1": 221, "symmetry": "Au", "allowed_in": "infrared", "gruneisen_parameter": 1.43, "slope_cm-1_per_GPa": 3.0, "kinetic_energy_and_motion": "O 50%, Nb 35%, Li 15%"}, {"frequency_cm-1": 223, "symmetry": "Ag", "allowed_in": "Raman", "gruneisen_parameter": 1.58, "slope_cm-1_per_GPa": 3.3, "kinetic_energy_and_motion": "Nb 43%, O 34%, Li 23%"}, {"frequency_cm-1": 225, "symmetry": "Bu", "allowed_in": "infrared", "gruneisen_parameter": 1.11, "slope_cm-1_per_GPa": 2.4, "kinetic_energy_and_motion": "O 61%, Nb 20%, Li 18%"}, {"frequency_cm-1": 226, "symmetry": "Ag", "allowed_in": "Raman", "gruneisen_parameter": 1.29, "slope_cm-1_per_GPa": 2.8, "kinetic_energy_and_motion": "O 51%, Nb 46%"}, {"frequency_cm-1": 227, "symmetry": "Au", "allowed_in": "infrared", "gruneisen_parameter": 2.89, "slope_cm-1_per_GPa": 6.2, "kinetic_energy_and_motion": "Li 34%, Nb 33%, O 32%"}, {"frequency_cm-1": 231, "symmetry": "Bu", "allowed_in": "infrared", "gruneisen_parameter": -0.06, "slope_cm-1_per_GPa": -0.1, "kinetic_energy_and_motion": "O 67%, Nb 33%"}, {"frequency_cm-1": 235, "symmetry": "Au", "allowed_in": "infrared", "gruneisen_parameter": 0.12, "slope_cm-1_per_GPa": 0.3, "kinetic_energy_and_motion": "O 59%, Nb 37%"}, {"frequency_cm-1": 238, "symmetry": "Bg", "allowed_in": "Raman", "gruneisen_parameter": 2.35, "slope_cm-1_per_GPa": 5.3, "kinetic_energy_and_motion": "Nb 40%, O 31%, Li 30%"}, {"frequency_cm-1": 242, "symmetry": "Bu", "allowed_in": "infrared", "gruneisen_parameter": 0.35, "slope_cm-1_per_GPa": 0.8, "kinetic_energy_and_motion": "Nb 55%, O 44%"}, {"frequency_cm-1": 247, "symmetry": "Au", "allowed_in": "infrared", "gruneisen_parameter": 0.68, "slope_cm-1_per_GPa": 1.6, "kinetic_energy_and_motion": "O 78%"}, {"frequency_cm-1": 247, "symmetry": "Ag", "allowed_in": "Raman", "gruneisen_parameter": 1.21, "slope_cm-1_per_GPa": 2.8, "kinetic_energy_and_motion": "O 54%, Li 25%, Nb 22%"}, {"frequency_cm-1": 249, "symmetry": "Bg", "allowed_in": "Raman", "gruneisen_parameter": 2.82, "slope_cm-1_per_GPa": 6.6, "kinetic_energy_and_motion": "O 49%, Li 38%"}, {"frequency_cm-1": 250, "symmetry": "Bu", "allowed_in": "infrared", "gruneisen_parameter": 3.19, "slope_cm-1_per_GPa": 7.5, "kinetic_energy_and_motion": "Li 49%, O 43%"}, {"frequency_cm-1": 255, "symmetry": "Bg", "allowed_in": "Raman", "gruneisen_parameter": 1.29, "slope_cm-1_per_GPa": 3.1, "kinetic_energy_and_motion": "O 53%, Nb 30%, Li 17%"}, {"frequency_cm-1": 257, "symmetry": "Ag", "allowed_in": "Raman", "gruneisen_parameter": 2.27, "slope_cm-1_per_GPa": 5.5, "kinetic_energy_and_motion": "Li 50%, O 38%"}, {"frequency_cm-1": 261, "symmetry": "Au", "allowed_in": "infrared", "gruneisen_parameter": 1.11, "slope_cm-1_per_GPa": 2.8, "kinetic_energy_and_motion": "O 68%, Nb 21%"}, {"frequency_cm-1": 267, "symmetry": "Bg", "allowed_in": "Raman", "gruneisen_parameter": 0.48, "slope_cm-1_per_GPa": 1.2, "kinetic_energy_and_motion": "O 69%, Nb 20%"}, {"frequency_cm-1": 269, "symmetry": "Bu", "allowed_in": "infrared", "gruneisen_parameter": 1.99, "slope_cm-1_per_GPa": 5.1, "kinetic_energy_and_motion": "O 43%, Li 32%, Nb 25%"}, {"frequency_cm-1": 270, "symmetry": "Ag", "allowed_in": "Raman", "gruneisen_parameter": 1.33, "slope_cm-1_per_GPa": 3.4, "kinetic_energy_and_motion": "O 69%, Nb 21%"}, {"frequency_cm-1": 273, "symmetry": "Au", "allowed_in": "infrared", "gruneisen_parameter": 2.0, "slope_cm-1_per_GPa": 5.2, "kinetic_energy_and_motion": "O 56%, Li 29%, Nb 15%"}, {"frequency_cm-1": 274, "symmetry": "Ag", "allowed_in": "Raman", "gruneisen_parameter": 0.8, "slope_cm-1_per_GPa": 2.1, "kinetic_energy_and_motion": "O 74%, Nb 23%"}, {"frequency_cm-1": 282, "symmetry": "Au", "allowed_in": "infrared", "gruneisen_parameter": 0.81, "slope_cm-1_per_GPa": 2.2, "kinetic_energy_and_motion": "O 75%, Nb 21%"}, {"frequency_cm-1": 286, "symmetry": "Ag", "allowed_in": "Raman", "gruneisen_parameter": 0.53, "slope_cm-1_per_GPa": 1.4, "kinetic_energy_and_motion": "O 86%"}, {"frequency_cm-1": 289, "symmetry": "Bg", "allowed_in": "Raman", "gruneisen_parameter": 1.68, "slope_cm-1_per_GPa": 4.6, "kinetic_energy_and_motion": "O 50%, Li 29%, Nb 21%"}, {"frequency_cm-1": 300, "symmetry": "Ag", "allowed_in": "Raman", "gruneisen_parameter": 1.73, "slope_cm-1_per_GPa": 4.9, "kinetic_energy_and_motion": "O 69%, Li 24%"}, {"frequency_cm-1": 302, "symmetry": "Bu", "allowed_in": "infrared", "gruneisen_parameter": 0.29, "slope_cm-1_per_GPa": 0.8, "kinetic_energy_and_motion": "O 88%"}, {"frequency_cm-1": 302, "symmetry": "Au", "allowed_in": "infrared", "gruneisen_parameter": 0.69, "slope_cm-1_per_GPa": 2.0, "kinetic_energy_and_motion": "O 79%"}, {"frequency_cm-1": 305, "symmetry": "Bg", "allowed_in": "Raman", "gruneisen_parameter": 0.66, "slope_cm-1_per_GPa": 1.9, "kinetic_energy_and_motion": "O 79%"}, {"frequency_cm-1": 311, "symmetry": "Bu", "allowed_in": "infrared", "gruneisen_parameter": 1.29, "slope_cm-1_per_GPa": 3.8, "kinetic_energy_and_motion": "O 74%"}, {"frequency_cm-1": 315, "symmetry": "Au", "allowed_in": "infrared", "gruneisen_parameter": 0.68, "slope_cm-1_per_GPa": 2.0, "kinetic_energy_and_motion": "O 88%"}, {"frequency_cm-1": 323, "symmetry": "Ag", "allowed_in": "Raman", "gruneisen_parameter": 1.25, "slope_cm-1_per_GPa": 3.8, "kinetic_energy_and_motion": "O 85%"}, {"frequency_cm-1": 324, "symmetry": "Bu", "allowed_in": "infrared", "gruneisen_parameter": 2.28, "slope_cm-1_per_GPa": 7.0, "kinetic_energy_and_motion": "Li 45%, O 36%, Nb 19%"}, {"frequency_cm-1": 328, "symmetry": "Bg", "allowed_in": "Raman", "gruneisen_parameter": 2.45, "slope_cm-1_per_GPa": 7.6, "kinetic_energy_and_motion": "Li 46%, O 41%"}, {"frequency_cm-1": 332, "symmetry": "Au", "allowed_in": "infrared", "gruneisen_parameter": 0.7, "slope_cm-1_per_GPa": 2.2, "kinetic_energy_and_motion": "O 89%"}, {"frequency_cm-1": 332, "symmetry": "Au", "allowed_in": "infrared", "gruneisen_parameter": 2.79, "slope_cm-1_per_GPa": 8.8, "kinetic_energy_and_motion": "Li 60%, O 31%"}, {"frequency_cm-1": 332, "symmetry": "Bu", "allowed_in": "infrared", "gruneisen_parameter": 1.03, "slope_cm-1_per_GPa": 3.2, "kinetic_energy_and_motion": "O 77%, Li 17%"}, {"frequency_cm-1": 335, "symmetry": "Ag", "allowed_in": "Raman", "gruneisen_parameter": 2.67, "slope_cm-1_per_GPa": 8.5, "kinetic_energy_and_motion": "Li 51%, O 40%"}, {"frequency_cm-1": 337, "symmetry": "Bu", "allowed_in": "infrared", "gruneisen_parameter": 1.03, "slope_cm-1_per_GPa": 3.3, "kinetic_energy_and_motion": "O 78%"}, {"frequency_cm-1": 339, "symmetry": "Bg", "allowed_in": "Raman", "gruneisen_parameter": 0.92, "slope_cm-1_per_GPa": 2.9, "kinetic_energy_and_motion": "O 77%, Nb 19%"}, {"frequency_cm-1": 344, "symmetry": "Bg", "allowed_in": "Raman", "gruneisen_parameter": 1.25, "slope_cm-1_per_GPa": 4.1, "kinetic_energy_and_motion": "O 89%"}, {"frequency_cm-1": 356, "symmetry": "Bg", "allowed_in": "Raman", "gruneisen_parameter": 1.31, "slope_cm-1_per_GPa": 4.4, "kinetic_energy_and_motion": "O 95%"}, {"frequency_cm-1": 357, "symmetry": "Ag", "allowed_in": "Raman", "gruneisen_parameter": 1.06, "slope_cm-1_per_GPa": 3.6, "kinetic_energy_and_motion": "O 94%"}, {"frequency_cm-1": 358, "symmetry": "Au", "allowed_in": "infrared", "gruneisen_parameter": 1.26, "slope_cm-1_per_GPa": 4.3, "kinetic_energy_and_motion": "O 77%"}, {"frequency_cm-1": 367, "symmetry": "Ag", "allowed_in": "Raman", "gruneisen_parameter": 1.09, "slope_cm-1_per_GPa": 3.8, "kinetic_energy_and_motion": "O 92%"}, {"frequency_cm-1": 372, "symmetry": "Bu", "allowed_in": "infrared", "gruneisen_parameter": 1.19, "slope_cm-1_per_GPa": 4.2, "kinetic_energy_and_motion": "O 92%"}, {"frequency_cm-1": 381, "symmetry": "Bg", "allowed_in": "Raman", "gruneisen_parameter": 0.75, "slope_cm-1_per_GPa": 2.7, "kinetic_energy_and_motion": "O 91%"}, {"frequency_cm-1": 383, "symmetry": "Ag", "allowed_in": "Raman", "gruneisen_parameter": 0.92, "slope_cm-1_per_GPa": 3.4, "kinetic_energy_and_motion": "O 91%"}, {"frequency_cm-1": 385, "symmetry": "Au", "allowed_in": "infrared", "gruneisen_parameter": 1.61, "slope_cm-1_per_GPa": 5.9, "kinetic_energy_and_motion": "O 87%"}, {"frequency_cm-1": 392, "symmetry": "Bu", "allowed_in": "infrared", "gruneisen_parameter": 0.64, "slope_cm-1_per_GPa": 2.4, "kinetic_energy_and_motion": "O 96%"}, {"frequency_cm-1": 402, "symmetry": "Bg", "allowed_in": "Raman", "gruneisen_parameter": 0.9, "slope_cm-1_per_GPa": 3.4, "kinetic_energy_and_motion": "O 94%"}, {"frequency_cm-1": 402, "symmetry": "Ag", "allowed_in": "Raman", "gruneisen_parameter": 1.26, "slope_cm-1_per_GPa": 4.8, "kinetic_energy_and_motion": "O 89%"}, {"frequency_cm-1": 406, "symmetry": "Au", "allowed_in": "infrared", "gruneisen_parameter": 0.9, "slope_cm-1_per_GPa": 3.5, "kinetic_energy_and_motion": "O 90%"}, {"frequency_cm-1": 408, "symmetry": "Bu", "allowed_in": "infrared", "gruneisen_parameter": 0.71, "slope_cm-1_per_GPa": 2.7, "kinetic_energy_and_motion": "O 91%"}, {"frequency_cm-1": 411, "symmetry": "Au", "allowed_in": "infrared", "gruneisen_parameter": 1.11, "slope_cm-1_per_GPa": 4.3, "kinetic_energy_and_motion": "O 97%"}, {"frequency_cm-1": 412, "symmetry": "Bg", "allowed_in": "Raman", "gruneisen_parameter": 0.6, "slope_cm-1_per_GPa": 2.3, "kinetic_energy_and_motion": "O 93%"}, {"frequency_cm-1": 418, "symmetry": "Ag", "allowed_in": "Raman", "gruneisen_parameter": 0.89, "slope_cm-1_per_GPa": 3.5, "kinetic_energy_and_motion": "O 82%"}, {"frequency_cm-1": 420, "symmetry": "Au", "allowed_in": "infrared", "gruneisen_parameter": 0.87, "slope_cm-1_per_GPa": 3.5, "kinetic_energy_and_motion": "O 78%, Nb 18%"}, {"frequency_cm-1": 429, "symmetry": "Ag", "allowed_in": "Raman", "gruneisen_parameter": 1.06, "slope_cm-1_per_GPa": 4.3, "kinetic_energy_and_motion": "O 89%"}, {"frequency_cm-1": 432, "symmetry": "Bu", "allowed_in": "infrared", "gruneisen_parameter": 0.8, "slope_cm-1_per_GPa": 3.3, "kinetic_energy_and_motion": "O 81%, Nb 17%; stretches Nb–O"}, {"frequency_cm-1": 438, "symmetry": "Bg", "allowed_in": "Raman", "gruneisen_parameter": 0.8, "slope_cm-1_per_GPa": 3.3, "kinetic_energy_and_motion": "O 88%"}, {"frequency_cm-1": 440, "symmetry": "Bg", "allowed_in": "Raman", "gruneisen_parameter": 0.84, "slope_cm-1_per_GPa": 3.5, "kinetic_energy_and_motion": "O 83%, Nb 15%; stretches Nb–O"}, {"frequency_cm-1": 444, "symmetry": "Bu", "allowed_in": "infrared", "gruneisen_parameter": 0.67, "slope_cm-1_per_GPa": 2.8, "kinetic_energy_and_motion": "O 84%, Nb 16%"}, {"frequency_cm-1": 450, "symmetry": "Bu", "allowed_in": "infrared", "gruneisen_parameter": 0.83, "slope_cm-1_per_GPa": 3.5, "kinetic_energy_and_motion": "O 90%; stretches Nb–O"}, {"frequency_cm-1": 461, "symmetry": "Ag", "allowed_in": "Raman", "gruneisen_parameter": 0.81, "slope_cm-1_per_GPa": 3.5, "kinetic_energy_and_motion": "O 79%, Nb 17%"}, {"frequency_cm-1": 462, "symmetry": "Bg", "allowed_in": "Raman", "gruneisen_parameter": 0.49, "slope_cm-1_per_GPa": 2.2, "kinetic_energy_and_motion": "O 86%; stretches Nb–O"}, {"frequency_cm-1": 471, "symmetry": "Au", "allowed_in": "infrared", "gruneisen_parameter": 0.87, "slope_cm-1_per_GPa": 3.9, "kinetic_energy_and_motion": "O 69%, Nb 25%; stretches Nb–O"}, {"frequency_cm-1": 473, "symmetry": "Bu", "allowed_in": "infrared", "gruneisen_parameter": 0.71, "slope_cm-1_per_GPa": 3.2, "kinetic_energy_and_motion": "O 85%; stretches Nb–O"}, {"frequency_cm-1": 486, "symmetry": "Bg", "allowed_in": "Raman", "gruneisen_parameter": 0.82, "slope_cm-1_per_GPa": 3.8, "kinetic_energy_and_motion": "O 88%; stretches Nb–O"}, {"frequency_cm-1": 487, "symmetry": "Au", "allowed_in": "infrared", "gruneisen_parameter": 0.76, "slope_cm-1_per_GPa": 3.5, "kinetic_energy_and_motion": "O 91%; stretches Nb–O"}, {"frequency_cm-1": 489, "symmetry": "Ag", "allowed_in": "Raman", "gruneisen_parameter": 0.64, "slope_cm-1_per_GPa": 3.0, "kinetic_energy_and_motion": "O 97%; stretches Nb–O"}, {"frequency_cm-1": 508, "symmetry": "Bg", "allowed_in": "Raman", "gruneisen_parameter": 0.71, "slope_cm-1_per_GPa": 3.4, "kinetic_energy_and_motion": "O 77%, Nb 21%; stretches Nb–O"}, {"frequency_cm-1": 509, "symmetry": "Ag", "allowed_in": "Raman", "gruneisen_parameter": 0.87, "slope_cm-1_per_GPa": 4.2, "kinetic_energy_and_motion": "O 79%, Nb 19%; stretches Nb–O"}, {"frequency_cm-1": 524, "symmetry": "Au", "allowed_in": "infrared", "gruneisen_parameter": 0.95, "slope_cm-1_per_GPa": 4.7, "kinetic_energy_and_motion": "O 89%; stretches Nb–O"}, {"frequency_cm-1": 526, "symmetry": "Bu", "allowed_in": "infrared", "gruneisen_parameter": 0.95, "slope_cm-1_per_GPa": 4.7, "kinetic_energy_and_motion": "O 80%, Nb 19%; stretches Nb–O"}, {"frequency_cm-1": 534, "symmetry": "Au", "allowed_in": "infrared", "gruneisen_parameter": 0.75, "slope_cm-1_per_GPa": 3.8, "kinetic_energy_and_motion": "O 95%; stretches Nb–O"}, {"frequency_cm-1": 536, "symmetry": "Ag", "allowed_in": "Raman", "gruneisen_parameter": 0.72, "slope_cm-1_per_GPa": 3.6, "kinetic_energy_and_motion": "O 96%; stretches Nb–O"}, {"frequency_cm-1": 546, "symmetry": "Bu", "allowed_in": "infrared", "gruneisen_parameter": 0.81, "slope_cm-1_per_GPa": 4.2, "kinetic_energy_and_motion": "O 92%; stretches Nb–O"}, {"frequency_cm-1": 552, "symmetry": "Bg", "allowed_in": "Raman", "gruneisen_parameter": 0.92, "slope_cm-1_per_GPa": 4.8, "kinetic_energy_and_motion": "O 89%; stretches Nb–O"}, {"frequency_cm-1": 565, "symmetry": "Ag", "allowed_in": "Raman", "gruneisen_parameter": 0.87, "slope_cm-1_per_GPa": 4.7, "kinetic_energy_and_motion": "O 93%; stretches Nb–O"}, {"frequency_cm-1": 569, "symmetry": "Bu", "allowed_in": "infrared", "gruneisen_parameter": 0.56, "slope_cm-1_per_GPa": 3.0, "kinetic_energy_and_motion": "O 86%; stretches Nb–O"}, {"frequency_cm-1": 571, "symmetry": "Au", "allowed_in": "infrared", "gruneisen_parameter": 0.87, "slope_cm-1_per_GPa": 4.7, "kinetic_energy_and_motion": "O 92%; stretches Nb–O"}, {"frequency_cm-1": 609, "symmetry": "Bg", "allowed_in": "Raman", "gruneisen_parameter": 0.75, "slope_cm-1_per_GPa": 4.3, "kinetic_energy_and_motion": "O 92%; stretches Nb–O"}, {"frequency_cm-1": 619, "symmetry": "Au", "allowed_in": "infrared", "gruneisen_parameter": 0.66, "slope_cm-1_per_GPa": 3.9, "kinetic_energy_and_motion": "O 91%; stretches Nb–O"}, {"frequency_cm-1": 620, "symmetry": "Bu", "allowed_in": "infrared", "gruneisen_parameter": 0.7, "slope_cm-1_per_GPa": 4.1, "kinetic_energy_and_motion": "O 89%; stretches Nb–O"}, {"frequency_cm-1": 623, "symmetry": "Ag", "allowed_in": "Raman", "gruneisen_parameter": 0.56, "slope_cm-1_per_GPa": 3.3, "kinetic_energy_and_motion": "O 92%; stretches Nb–O"}, {"frequency_cm-1": 628, "symmetry": "Bu", "allowed_in": "infrared", "gruneisen_parameter": 0.62, "slope_cm-1_per_GPa": 3.7, "kinetic_energy_and_motion": "O 90%; stretches Nb–O"}, {"frequency_cm-1": 635, "symmetry": "Au", "allowed_in": "infrared", "gruneisen_parameter": 0.57, "slope_cm-1_per_GPa": 3.4, "kinetic_energy_and_motion": "O 87%; stretches Nb–O"}, {"frequency_cm-1": 637, "symmetry": "Ag", "allowed_in": "Raman", "gruneisen_parameter": 0.46, "slope_cm-1_per_GPa": 2.8, "kinetic_energy_and_motion": "O 87%; stretches Nb–O"}, {"frequency_cm-1": 639, "symmetry": "Au", "allowed_in": "infrared", "gruneisen_parameter": 0.35, "slope_cm-1_per_GPa": 2.1, "kinetic_energy_and_motion": "O 86%; stretches Nb–O"}, {"frequency_cm-1": 648, "symmetry": "Bg", "allowed_in": "Raman", "gruneisen_parameter": 0.51, "slope_cm-1_per_GPa": 3.1, "kinetic_energy_and_motion": "O 87%; stretches Nb–O"}, {"frequency_cm-1": 667, "symmetry": "Bg", "allowed_in": "Raman", "gruneisen_parameter": 0.54, "slope_cm-1_per_GPa": 3.4, "kinetic_energy_and_motion": "O 83%, Nb 17%; stretches Nb–O"}, {"frequency_cm-1": 671, "symmetry": "Ag", "allowed_in": "Raman", "gruneisen_parameter": 0.6, "slope_cm-1_per_GPa": 3.8, "kinetic_energy_and_motion": "O 83%, Nb 16%; stretches Nb–O"}, {"frequency_cm-1": 681, "symmetry": "Bu", "allowed_in": "infrared", "gruneisen_parameter": 0.54, "slope_cm-1_per_GPa": 3.5, "kinetic_energy_and_motion": "O 83%, Nb 17%; stretches Nb–O"}, {"frequency_cm-1": 706, "symmetry": "Ag", "allowed_in": "Raman", "gruneisen_parameter": 0.36, "slope_cm-1_per_GPa": 2.4, "kinetic_energy_and_motion": "O 79%, Nb 20%; stretches Nb–O"}, {"frequency_cm-1": 713, "symmetry": "Bg", "allowed_in": "Raman", "gruneisen_parameter": 0.51, "slope_cm-1_per_GPa": 3.4, "kinetic_energy_and_motion": "O 81%, Nb 18%; stretches Nb–O"}, {"frequency_cm-1": 805, "symmetry": "Au", "allowed_in": "infrared", "gruneisen_parameter": 0.26, "slope_cm-1_per_GPa": 2.0, "kinetic_energy_and_motion": "O 95%; stretches Nb–O"}, {"frequency_cm-1": 812, "symmetry": "Ag", "allowed_in": "Raman", "gruneisen_parameter": 0.28, "slope_cm-1_per_GPa": 2.2, "kinetic_energy_and_motion": "O 97%; stretches Nb–O"}, {"frequency_cm-1": 820, "symmetry": "Bg", "allowed_in": "Raman", "gruneisen_parameter": 0.22, "slope_cm-1_per_GPa": 1.7, "kinetic_energy_and_motion": "O 96%; stretches Nb–O"}, {"frequency_cm-1": 821, "symmetry": "Bu", "allowed_in": "infrared", "gruneisen_parameter": 0.18, "slope_cm-1_per_GPa": 1.4, "kinetic_energy_and_motion": "O 98%; stretches Nb–O"}, {"frequency_cm-1": 844, "symmetry": "Bg", "allowed_in": "Raman", "gruneisen_parameter": 0.33, "slope_cm-1_per_GPa": 2.7, "kinetic_energy_and_motion": "O 90%; stretches Nb–O"}, {"frequency_cm-1": 846, "symmetry": "Bu", "allowed_in": "infrared", "gruneisen_parameter": 0.38, "slope_cm-1_per_GPa": 3.0, "kinetic_energy_and_motion": "O 94%; stretches Nb–O"}, {"frequency_cm-1": 860, "symmetry": "Au", "allowed_in": "infrared", "gruneisen_parameter": 0.38, "slope_cm-1_per_GPa": 3.1, "kinetic_energy_and_motion": "O 91%; stretches Nb–O"}, {"frequency_cm-1": 889, "symmetry": "Ag", "allowed_in": "Raman", "gruneisen_parameter": 0.38, "slope_cm-1_per_GPa": 3.2, "kinetic_energy_and_motion": "O 93%; stretches Nb–O"}, {"frequency_cm-1": 891, "symmetry": "Au", "allowed_in": "infrared", "gruneisen_parameter": 0.4, "slope_cm-1_per_GPa": 3.4, "kinetic_energy_and_motion": "O 88%; stretches Nb–O"}, {"frequency_cm-1": 900, "symmetry": "Bu", "allowed_in": "infrared", "gruneisen_parameter": 0.33, "slope_cm-1_per_GPa": 2.8, "kinetic_energy_and_motion": "O 94%; stretches Nb–O"}, {"frequency_cm-1": 902, "symmetry": "Bg", "allowed_in": "Raman", "gruneisen_parameter": 0.31, "slope_cm-1_per_GPa": 2.7, "kinetic_energy_and_motion": "O 95%; stretches Nb–O"}], "bulk_modulus_GPa": 105, "percent_change_of_axes_for_1_percent_of_volume": {"a": 0.36, "b": 0.26, "c": 0.33}}, "structure": {"cell": {"a": 7.492, "b": 5.025, "c": 15.329, "beta": 107.31}, "sites": [["Li", "4e", 0.2393, 0.2425, 0.0793], ["Nb", "4e", 0.0189, 0.7416, 0.1649], ["Nb", "4e", 0.2516, 0.7452, 0.4258], ["Nb", "4e", 0.4912, 0.2333, 0.3314], ["O", "4e", 0.0003, 0.0625, 0.0986], ["O", "4e", 0.0851, 0.584, 0.7837], ["O", "4e", 0.1479, 0.0667, 0.451], ["O", "4e", 0.2364, 0.5973, 0.155], ["O", "4e", 0.279, 0.0813, 0.8451], ["O", "4e", 0.3527, 0.6031, 0.5395], ["O", "4e", 0.4143, 0.0678, 0.2177], ["O", "4e", 0.4613, 0.578, 0.8994]], "relaxed_in": "r²SCAN", "starting_structure": "a measured one from the Crystallography Open Database"}, "ground_state": {"method": "r²SCAN", "program": "dft", "energy_above_hull_meV_per_atom": 0, "magnetic_order": "none"}, "notes_on_the_results": {"notes": ["A separate calculation of its harmonic spectrum, by frozen waves, found no imaginary mode at its own wavevectors."]}, "run_times": {"this_property": ["r²SCAN relaxation in a fixed cell, 7 runs (48 atoms, 80 k-points): from 51 s (4 steps) to 98 s (8 steps) on 16 vCPUs (AMD EPYC), summing to 9.0 min.", "r²SCAN DFPT Γ-point phonons with their ground state, 3 runs (48 atoms, 18 k-points): 2.4 to 2.5 min each on 16 vCPUs (AMD EPYC), summing to 7.3 min.", "Together these used 4.3 vCPU-hours."]}}